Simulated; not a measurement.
{"formula": "Y2MnS4", "space_group": "Cmc2_1", "property": "surface energy and band edges", "of": {"face": "(1 0 0)", "termination": "Y2MnS4, with Y2MnS4 at 1.89 Å beneath it as cut"}, "method": {"name": "r²SCAN on a slab, with HSE06 for the band edges that are marked so", "program": "dft", "known_error": "Magnets with a gap are untested, and on ten faces of other crystals ionisation energies were on average 0.8 eV too low in r²SCAN and 0.4 eV off in HSE06, and up to 1.7 and 1.1 too low."}, "notes": ["The slab was started in the crystal's magnetic order, and no other was tried at the face.", "The band edges are the crystal's own, and leave out the face's states in the gap.", "The moments are sizes, for each element's outermost atoms, however deep those lie. Each is within a sphere whose radius is about 0.4 of its atom's shortest bond, so a change in that bond at the face changes the value by that alone.", "The cut breaks 12.5 Y–S (2.70 to 2.93 Å) and 5.0 Mn–S (2.61 to 2.63 Å) bonds per nm², for the two new faces together.", "The slab's atoms weren't shaken in DFT, so any distortion that orders the orbitals at the face may have been missed. In our tests with a U on six faces whose ions have a choice of orbitals, shaking lowered two surface energies, by 12 and 23%.", "The slab is bare and stoichiometric. A learned potential (PET-OMat) chose its cut and starting positions, from which r²SCAN relaxed it, with its middle held. A reconstruction may have been missed.", "The remaining notes are on the crystal's structure and ground state.", "r²SCAN can choose the wrong magnetic order, or give one to a crystal that really has none."], "caution": "Some of these results are doubtful; see the notes after them.", "values": {"surface_energy_J_per_m2": 0.9, "ionisation_energy_eV": 5.51, "electron_affinity_eV": 4.25, "ionisation_energy_hse06_eV": 6.11, "electron_affinity_hse06_eV": 4.04, "gap_at_face_eV": 1.11, "filled_surface_states_above_valence_top_eV": 0.15, "tensile_surface_stress_averaged_over_directions_N_per_m": 0.6, "outer_atoms_move_out_from_slab_middle_A": {"S": {"least": -0.21, "greatest": 0.85}, "Y": -0.19, "Mn": -0.42}, "moment_within_spheres_of_topmost_atoms_μB": {"Mn": 4.14}, "their_moment_within_spheres_in_the_crystal_μB": {"Mn": 4.34}}, "structure": {"cell": {"a": 3.788, "b": 12.413, "c": 12.843}, "sites": [["Y", "4a", 0, 0.1182, 0], ["Y", "4a", 0, 0.3612, 0.2033], ["Mn", "4a", 0, 0.3745, 0.8393], ["S", "4a", 0, 0.0125, 0.7906], ["S", "4a", 0, 0.2599, 0.3901], ["S", "4a", 0, 0.2909, 0.6505], ["S", "4a", 0, 0.462, 0.0171]], "relaxed_in": "r²SCAN", "starting_structure": "a calculated one from the Materials Project", "slab": {"atoms": 252, "thickness_A": 17.0, "surface_cell": {"a": 17.86, "b": 17.86, "gamma": 88.1}}}, "ground_state": {"method": "r²SCAN", "program": "dft", "energy_above_hull_meV_per_atom": 37, "magnetic_order": "antiferromagnetic"}, "notes_on_the_results": {"notes": ["Relaxing forms new Y–S bonds of 2.70 Å in place of severed ones.", "It moves S atoms by up to 1.9 Å, so the values are of a face that has rearranged, and may no longer end as it was cut.", "The remaining notes are on the crystal's structure and ground state.", "Another structure of this formula, one built by analogy with a form of Lu₂MnS₄, in space group Fd-3m, lies 16 meV per atom below the crystal.", "Without a U, the gap in r²SCAN of a compound with moments on an open d shell can be several times too narrow."]}, "run_times": {"this_property": ["The learned potential PET-OMat, first guess at the structure, which DFT may not use (28 atoms): 10 s on 4 vCPUs (Intel Xeon).", "The learned potential PET-OMat, screening and relaxations of candidate slabs, 6 runs: from 17 s (at most 96 atoms) to 3.6 min (at most 96 atoms, 10 faces) on 16 vCPUs (AMD EPYC), summing to 13 min.", "r²SCAN relaxation in a fixed cell, 7 runs (spin-polarised, cell with vacuum): from 49 s (56 atoms, 6 k-points, 6 steps) to 7.8 min (252 atoms, 1 k-point, 6 steps) on 16 vCPUs, summing to 29 min.", "r²SCAN single point, 16 runs (spin-polarised): from 13 s (28 atoms, 27 k-points) to 7.2 min (168 atoms, 4 k-points, cell with vacuum) on 16 vCPUs, summing to 26 min.", "r²SCAN single point (252 atoms, 4 k-points, spin-polarised, cell with vacuum): 9.8 min on 32 vCPUs (Intel Xeon).", "r²SCAN single point with band energies, 3 runs (spin-polarised): from 8 s (28 atoms, 15 k-points, bands at 1 k-point) to 8.9 min (168 atoms, 3 k-points, bands at 11 k-points, cell with vacuum) on 16 vCPUs, summing to 16 min.", "r²SCAN single point with band energies (252 atoms, 4 k-points, bands at 14 k-points, spin-polarised, cell with vacuum): 20 min on 32 vCPUs (AMD EPYC).", "HSE06 single point with band energies (28 atoms, 15 k-points, bands at 3 k-points, spin-polarised): 85 s on 32 vCPUs (Intel Xeon).", "HSE06 single point, 3 runs (spin-polarised, cell with vacuum): from 3.8 min (56 atoms, 2 k-points) to 9.0 min (168 atoms, 1 k-point) on 16 vCPUs, summing to 20 min.", "Together these used 44 vCPU-hours.", "These runs were for 5 cuts of its faces together."]}}